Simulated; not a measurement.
{"series": "Core levels of the products of the adsorption of the compounds MCl3 on hydroxylated wurtzite ZnO(0001), with 5.6 bridging OH per nm²", "what_changes": "the central atom M", "about": "These values are gathered from the members' own records, and the series may have further members that aren't given here. A pair of members is compared in the methods that have both. The methods disagree on it if two put it in opposite orders, each by more than any stated margin, and it's otherwise too close to tell if one is within that margin. Signs are counted likewise. A percentage is null where the mean size is within the margin. Agreement between methods doesn't show that they're right.", "quantities": [{"quantity": "shift of the named atom's line from the free molecule's, in eV", "methods_and_checks": ["Plane-wave PAW DFT in VASP 6.6.1, as the difference of total energies with and without a core hole, corrected on a surface for the hole's periodic images. Each functional takes the same structure, which r²SCAN+rVV10 in our DFT code relaxed, mostly from a learned potential's proposal. Each element's binding energies are tied to one measured line, so the functionals' agreement on their size shows little, and it's their changes between members that test them. The runs have a frozen core, and on our test molecules r²SCAN's 2p shifts of Al, Si, P and S were on average 6 to 7% larger than all-electron PySCF's, by up to 0.6 eV, and some metals' were off by as large a share or more. A small shift whose initial- and final-state parts nearly cancel can be off by a larger one. A member with unlike atoms of an element gives the sort that its note names. Unless the quantity names an element, that atom can be of another element from one member to the next, as the one that binds comes first. Outside metals each face has its own zero, its vacuum level, so a change of binding energy between faces includes that of their potentials, and spectra wouldn't show it as it stands. Members can differ in their site and coverage, and their own records have the known errors."], "members": [{"member": "BCl3", "note": "1s of B in BCl, bonded to Cl, and to 2 O of the surface; counted from free BCl3's B bonded to 3 Cl; its own record has a doubt; its sort is unchecked against measurements", "r²SCAN": -4.17, "HSE06": -4.27, "PBEsol": -4.17}, {"member": "AlCl3", "note": "2p3/2 of Al in AlCl2, bonded to 2 Cl, and to 2 O of the surface; counted from free AlCl3's Al bonded to 3 Cl; its own record has a doubt; its sort is unchecked against measurements", "r²SCAN": -4.72, "HSE06": -4.78, "PBEsol": -4.71}], "agreement": {"margin": 0.1, "all methods": {"on_each_member's_sign": {"agree": 2, "disagree": 0}, "on_each_pair's_order": {"agree": 1, "disagree": 0}}, "HSE06 against r²SCAN": {"on_each_member's_sign": {"agree": 2, "disagree": 0}, "on_each_pair's_order": {"agree": 1, "disagree": 0}, "mean_difference": -0.08, "mean_absolute_difference_as_percent_of_the_mean_size": 1.8, "mean_absolute_difference_in_changes_between_members_as_percent_of_their_mean_size": 7.3}, "PBEsol against r²SCAN": {"on_each_member's_sign": {"agree": 2, "disagree": 0}, "on_each_pair's_order": {"agree": 1, "disagree": 0}, "mean_difference": 0.005, "mean_absolute_difference_as_percent_of_the_mean_size": 0.1, "mean_absolute_difference_in_changes_between_members_as_percent_of_their_mean_size": 1.8}}}, {"quantity": "Cl 2p3/2 binding energy from the clean face's vacuum level, in eV", "methods_and_checks": ["Plane-wave PAW DFT in VASP 6.6.1, as the difference of total energies with and without a core hole, corrected on a surface for the hole's periodic images. Each functional takes the same structure, which r²SCAN+rVV10 in our DFT code relaxed, mostly from a learned potential's proposal. Each element's binding energies are tied to one measured line, so the functionals' agreement on their size shows little, and it's their changes between members that test them. The runs have a frozen core, and on our test molecules r²SCAN's 2p shifts of Al, Si, P and S were on average 6 to 7% larger than all-electron PySCF's, by up to 0.6 eV, and some metals' were off by as large a share or more. A small shift whose initial- and final-state parts nearly cancel can be off by a larger one. A member with unlike atoms of an element gives the sort that its note names. Unless the quantity names an element, that atom can be of another element from one member to the next, as the one that binds comes first. Outside metals each face has its own zero, its vacuum level, so a change of binding energy between faces includes that of their potentials, and spectra wouldn't show it as it stands. Members can differ in their site and coverage, and their own records have the known errors."], "members": [{"member": "BCl3", "note": "2p3/2 of Cl, bonded to 2 Zn of the surface; its own record has a doubt; its sort is unchecked against measurements", "r²SCAN": 201.47, "HSE06": 201.38, "PBEsol": 201.53}, {"member": "AlCl3", "note": "2p3/2 of Cl, bonded to Zn of the surface; its own record has a doubt; its sort is unchecked against measurements", "r²SCAN": 201.52, "HSE06": 201.45, "PBEsol": 201.6}], "agreement": {"margin": 0.1, "all methods": {"on_each_member's_sign": {"agree": 2, "disagree": 0}, "on_each_pair's_order": {"agree": 0, "disagree": 0, "too_close_to_tell": 1}}, "HSE06 against r²SCAN": {"on_each_member's_sign": {"agree": 2, "disagree": 0}, "on_each_pair's_order": {"agree": 0, "disagree": 0, "too_close_to_tell": 1}, "mean_difference": -0.08, "mean_absolute_difference_as_percent_of_the_mean_size": 0.0, "mean_absolute_difference_in_changes_between_members_as_percent_of_their_mean_size": null}, "PBEsol against r²SCAN": {"on_each_member's_sign": {"agree": 2, "disagree": 0}, "on_each_pair's_order": {"agree": 0, "disagree": 0, "too_close_to_tell": 1}, "mean_difference": 0.07, "mean_absolute_difference_as_percent_of_the_mean_size": 0.0, "mean_absolute_difference_in_changes_between_members_as_percent_of_their_mean_size": null}}}, {"quantity": "shift from the substrate's own line, of a surface atom that the species has changed, in eV", "methods_and_checks": ["Plane-wave PAW DFT in VASP 6.6.1, as the difference of total energies with and without a core hole, corrected on a surface for the hole's periodic images. Each functional takes the same structure, which r²SCAN+rVV10 in our DFT code relaxed, mostly from a learned potential's proposal. Each element's binding energies are tied to one measured line, so the functionals' agreement on their size shows little, and it's their changes between members that test them. The runs have a frozen core, and on our test molecules r²SCAN's 2p shifts of Al, Si, P and S were on average 6 to 7% larger than all-electron PySCF's, by up to 0.6 eV, and some metals' were off by as large a share or more. A small shift whose initial- and final-state parts nearly cancel can be off by a larger one. A member with unlike atoms of an element gives the sort that its note names. Unless the quantity names an element, that atom can be of another element from one member to the next, as the one that binds comes first. Outside metals each face has its own zero, its vacuum level, so a change of binding energy between faces includes that of their potentials, and spectra wouldn't show it as it stands. Members can differ in their site and coverage, and their own records have the known errors."], "members": [{"member": "BCl3", "note": "2p3/2 of surface Zn bonded to 3 O, and to Cl of the species; its own record has a doubt; its sort is unchecked against measurements. Its polar slab has a field that, by a PBEsol test of one ending, lowers the top's lines against the substrate's own by roughly 0.2 eV, which can be most of a shift.", "r²SCAN": 0.45, "HSE06": 0.48, "PBEsol": 0.4}, {"member": "AlCl3", "note": "2p3/2 of surface Zn bonded to 3 O, and to Cl of the species; its own record has a doubt; its sort is unchecked against measurements. Its polar slab has a field that, by a PBEsol test of one ending, lowers the top's lines against the substrate's own by roughly 0.2 eV, which can be most of a shift.", "r²SCAN": 0.43, "HSE06": 0.45, "PBEsol": 0.37}], "agreement": {"margin": 0.1, "all methods": {"on_each_member's_sign": {"agree": 2, "disagree": 0}, "on_each_pair's_order": {"agree": 0, "disagree": 0, "too_close_to_tell": 1}}, "HSE06 against r²SCAN": {"on_each_member's_sign": {"agree": 2, "disagree": 0}, "on_each_pair's_order": {"agree": 0, "disagree": 0, "too_close_to_tell": 1}, "mean_difference": 0.025, "mean_absolute_difference_as_percent_of_the_mean_size": 5.7, "mean_absolute_difference_in_changes_between_members_as_percent_of_their_mean_size": null}, "PBEsol against r²SCAN": {"on_each_member's_sign": {"agree": 2, "disagree": 0}, "on_each_pair's_order": {"agree": 0, "disagree": 0, "too_close_to_tell": 1}, "mean_difference": -0.055, "mean_absolute_difference_as_percent_of_the_mean_size": 12.5, "mean_absolute_difference_in_changes_between_members_as_percent_of_their_mean_size": null}}}]}